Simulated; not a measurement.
{"formula": "Rh2MnAl", "space_group": "P4/mmm", "property": "orbital make-up of the electronic states", "method": {"name": "r²SCAN, with Löwdin's projections of the states", "program": "our DFT code", "known_error": "In our tests on 61 crystals, our DFT code and VASP agreed within 0.05 eV on a centre and 1 point on a share nine times in ten, but another choice of orbitals often changes a share by 10 to 60% of itself, and typically moves a centre by 0.1 eV, or by 0.3 for an early metal's d and 0.7 for a metal's p."}, "notes": ["Our DFT code projects the states on free atoms' orbitals, made orthogonal by Löwdin's method, and our own script averages over energy, so counts and shares are approximate.", "A shell's centre is the mean energy of the middle 80% of its filled states, over all its element's atoms, and its marks are the means around their 10% and 90% points. Its count includes its share of the bonds, so a formally empty shell has one too.", "Energies are from the Fermi level, and states are counted down to −12 eV, or −17 for Al 3p. A shell may have gaps between its marks, so its centre is a mean and needn't be a level. Weight in a distant band can pull a mark far out, and the centre too.", "Densities of states are of both spins, and are converged to about 5%, except beside narrow peaks and in dips. Those at the Fermi level are averaged over about 0.1 eV, so beside a steep edge they take in its tail.", "The rest of the states lies in shells that aren't named, such as most elements' outer s, or in no orbital, as between the atoms. Most metals' empty p shells aren't projected on, so their neighbours' counts and shares take in part of that weight.", "The remaining notes are on the crystal's structure and ground state.", "r²SCAN can give a metal moments that are too large, or that the real one lacks, and can choose the wrong order."], "structure": {"cell": {"a": 4.243, "c": 3.011}, "sites": [["Rh", "2e", 0, 0.5, 0.5], ["Mn", "1a", 0, 0, 0], ["Al", "1c", 0.5, 0.5, 0]], "relaxed_in": "r²SCAN", "starting_structure": "a calculated one from the Open Quantum Materials Database"}, "values": {"filled_shells": {"Rh 4d": {"electrons_per_atom": 8.5, "centre_eV": -2.74, "lower_mark_eV": -4.9, "upper_mark_eV": -1.0}, "Mn 3d": {"electrons_per_atom": 5.5, "centre_eV": -2.8, "lower_mark_eV": -4.8, "upper_mark_eV": -0.9}, "Al 3p": {"electrons_per_atom": 2.2, "centre_eV": -3.83, "lower_mark_eV": -6.5, "upper_mark_eV": -1.1}}, "states_at_the_fermi_level_per_eV_per_atom": 0.44, "mean_states_per_eV_per_atom_in_ranges_from_the_fermi_level": {"−1.5 to 0 eV": 0.85, "−0.3 to 0 eV": 0.68, "0 to 0.3 eV": 0.34, "0 to 1.5 eV": 0.3}, "shares_at_the_fermi_level_percent": {"Rh 4d": 53, "Mn 3d": 28, "Al 3p": 7, "the rest": 12}, "states_at_the_fermi_level_per_eV_per_atom_of_its_element": {"Rh 4d": 0.46, "Mn 3d": 0.5, "Al 3p": 0.13}}, "ground_state": {"method": "r²SCAN", "program": "our DFT code", "energy_above_hull_meV_per_atom": 13, "magnetic_order": "ferromagnetic"}, "notes_on_the_results": {"notes": ["Within 1.5 eV of the Fermi level the density of states, per eV and atom and averaged over about 0.1 eV, is highest (1.77) at the lower end of that range. Within 1.5 eV of the Fermi level it is lowest (0.11) at +0.55 eV.", "The remaining notes are on the crystal's structure and ground state.", "The crystal lies 13 meV per atom above another structure of this formula, one from the Materials Project in space group Fm-3m."]}, "run_times": {"this_property": ["Our DFT code, r²SCAN single point with density of states (4 atoms, 972 k-points, 5,632-point k-mesh for the density of states, spin-polarised): 45 s on 4 vCPUs (AMD EPYC)."]}}